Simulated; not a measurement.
{"formula": "Tl2Hg3Se4", "space_group": "C2/c", "property": "an insulator's gap by GW with its levels iterated, and r²SCAN's screening held", "method": {"name": "evGW₀, starting from the crystal as relaxed in r²SCAN+rVV10", "program": "VASP 6.6.1; our DFT code", "as_run": ["evGW₀, by VASP on top of our DFT code's G₀W₀, on the structure that r²SCAN+rVV10 relaxed in our DFT code, without spin–orbit coupling or phonons. The levels in G are iterated, while the orbitals and the screening stay r²SCAN's."], "by_quantity": ["band gap, least direct gap: evGW₀"], "in_general": "The quasiparticle levels are put back into the Green's function until they reproduce themselves, while the orbitals and the screening stay r²SCAN's. That suits s and p semiconductors, and fails where r²SCAN's bands are poor. Spin–orbit coupling and phonons are left out. On nine simple solids it missed measured gaps, with phonons' effect removed, by 0.1 eV on average and 0.4 at worst. Our DFT code calculates the first step and VASP the further cycles. Our own scripts extrapolate the first step in plane waves and k-points, add the cycles' change, and interpolate onto denser bands."}, "notes": ["evGW₀, by VASP on top of our DFT code's G₀W₀, on the structure that r²SCAN+rVV10 relaxed in our DFT code, without spin–orbit coupling or phonons. The levels in G are iterated, while the orbitals and the screening stay r²SCAN's."], "values": {"band_gap_by_evGW₀_in_eV": 2.01, "least_direct_gap_by_evGW₀_in_eV": 2.09}, "structure": {"cell": {"a": 12.01, "b": 6.972, "c": 13.282, "beta": 116.2}, "sites": [["Tl", "8f", 0.1661, 0.0861, 0.0472], ["Hg", "4e", 0, 0.1349, 0.25], ["Hg", "8f", 0.0572, 0.3802, 0.6528], ["Se", "8f", 0.0987, 0.3597, 0.4325], ["Se", "8f", 0.1839, 0.1026, 0.7624]], "relaxed_in": "r²SCAN+rVV10", "starting_structure": "a measured one from the Crystallography Open Database"}, "notes_on_the_results": {"notes": ["Band gap by evGW₀: 2.01 eV, indirect, from a point near k = (0.81, 0.38, −0.26) to Γ. The least direct gap is 2.09 eV, at Γ. Here k is in the reciprocal axes of the conventional cell.", "Between the two edge states r²SCAN gives a gap of 1.38 eV, one step of GW from it gives 1.92 and evGW₀ gives 2.01.", "One step keeps only the share Z of the correction, 0.76 at the top and 0.79 at the bottom, and iterating the levels restores part of the rest.", "Convergence: the first step is our DFT code's, extrapolated in its k-mesh and basis, with a remainder that is fitted to higher cutoffs in small cells. What the cycles add to it is VASP's, on 3 k-points with the screening cut off at 100 eV. The numerical error is about ±0.09 eV, its largest part from the first step's extrapolations.", "Spin–orbit coupling narrows r²SCAN's gap by 0.02 eV, which isn't included."], "on_the_method": {"caveats": ["The numerical error is about ±0.09 eV, its largest part from the first step's extrapolations."], "uncertainty_of_the_calculation": {"band gap": "0.09 eV"}}}, "run_times": {"this_calculation": ["Our DFT code, G₀W₀@r²SCAN quasiparticle energies with their ground state, 2 runs (18 atoms): 30 s (2×2×2 k-mesh, 1,283 bands, 100 eV screening cutoff) and 2.1 min (3 k-points, 2,567 bands, 165 eV screening cutoff) on 16 vCPUs.", "Our DFT code, G₀W₀@r²SCAN quasiparticle energies with their ground state, 2 runs (18 atoms): 31 s (15 k-points, 1,283 bands, 100 eV screening cutoff) and 4.5 min (3 k-points, 4,916 bands, 260 eV screening cutoff) on 60 vCPUs (AMD EPYC).", "Our DFT code, G₀W₀@r²SCAN quasiparticle energies with their ground state, 2 runs (18 atoms, 3 k-points): 36 s (1,283 bands, 100 eV screening cutoff) and 58 s (1,385 bands, 105 eV screening cutoff) on 4 vCPUs (AMD EPYC).", "Our DFT code, r²SCAN+rVV10 single point with band energies (18 atoms, 24 k-points, bands at 6 k-points): 14 s on 4 vCPUs (AMD EPYC).", "Our DFT code, r²SCAN single point (18 atoms, 24 k-points): 13 s on 4 vCPUs (AMD EPYC).", "Our DFT code, r²SCAN single point (18 atoms, 81 k-points): 30 s on 16 vCPUs (Intel Xeon).", "Our DFT code, r²SCAN single point with band energies, 2 runs (18 atoms, 24 k-points): 36 s (bands at 34 k-points) and 71 s (bands at 55 k-points) on 16 vCPUs (Intel Xeon).", "Our DFT code, r²SCAN single point with band energies, 2 runs (18 atoms, 24 k-points): 11 s (bands at 2 k-points) and 28 s (bands at 15 k-points) on 4 vCPUs (AMD EPYC).", "Our DFT code, r²SCAN+SOC single point with band energies (18 atoms, 24 k-points, with a search for the band edges over many further k-points): 63 s on 16 vCPUs (Intel Xeon)."]}}